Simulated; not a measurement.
{"formula": "YMnAl5", "space_group": "P4/mmm", "property": "optical response and colour of a metal", "method": {"name": "r²SCAN", "program": "dft", "known_error": "In our tests on 21 metals, its reflectance near 633 nm missed the measured one by 4 percentage points in the median, but by 19 to 28 in copper, TiN and AuAl₂, and in an earlier test by 38 in VN."}, "notes": ["The spectrum is that of independent particles, without local fields or spin–orbit coupling. The free electrons' damping isn't calculated, but taken as 0.1 eV. The transitions between bands are smeared by 0.1 eV, and their lifetimes, which would smooth peaks and dips, are left out.", "A reflectance is a flat surface's at normal incidence, and the colour is that of its mirror reflection in daylight. They and ε are means over polarisations. The film is free-standing and has that mean ε, and the sunlight is AM1.5G. The sphere is far smaller than the wavelength, and a value for a range is a mean over photon energy.", "These are the figures of the magnetic order that is given, and can change much with that order. The plasma energy and colour can be far off if the moments are false.", "The lowest plasmon is taken as the first energy at which ε₁ rises through zero with an ε₂ under 2, or under 5 if that zero is sharp. The strongest peak of energy loss can lie far higher. Over 8 eV ε₁ often grazes zero, so the plasmon can be many eV wide, and another zero could have counted. Its energy hasn't been tested against measurement.", "The remaining notes are on the crystal's structure and ground state.", "r²SCAN can give a metal moments that are too large, or that the real one lacks, and can choose the wrong order."], "structure": {"cell": {"a": 4.298, "c": 6.886}, "sites": [["Y", "1a", 0, 0, 0], ["Mn", "1b", 0, 0, 0.5], ["Al", "1c", 0.5, 0.5, 0], ["Al", "4i", 0, 0.5, 0.307]], "relaxed_in": "r²SCAN", "starting_structure": "a calculated one from the Alexandria database"}, "values": {"unscreened_plasma_energy_of_free_electrons_eV": 3.54, "least_unscreened_plasma_energy_over_polarisations_eV": 3.37, "polarisation_of_plasmon_and_onset": "along c", "lowest_plasmon_eV": 15.58, "interband_onset_eV": null, "reflectance_percent": {"450 nm": 56, "550 nm": 54, "633 nm": 57, "650 nm": 58}, "permittivity_at_633_nm": {"ε1": -1.9, "ε2": 22}, "interband_ε2": {"0.5 eV": 46, "0.75 eV": 53, "1 eV": 39, "1.25 eV": 32, "1.5 eV": 29, "2 eV": 22, "3 eV": 15, "5 eV": 9.5}, "plasmonic_quality_−ε1/ε2_at_633_nm": 0.08, "colour_CIELAB": {"L*": 79, "a*": 2, "b*": -1, "C*": 2}, "sunlight_absorbed_by_an_opaque_piece_percent": 41, "daylight_through_a_10_nm_film_percent": 22, "width_of_hyperbolic_range_eV": 0.0, "absorption_of_a_small_sphere_in_water_um2_per_um3": {"400 to 700 nm": 14, "700 to 1350 nm": 4.5}, "mean_interband_ε2_from_800_to_2500_nm": 41}, "ground_state": {"method": "r²SCAN", "program": "dft", "energy_above_hull_meV_per_atom": 70, "magnetic_order": "antiferromagnetic"}, "notes_on_the_results": {"notes": ["The free electrons' plasma energy is 3.54 eV (3.4 across c and 3.9 along c). The plasmon is given for light polarised along c, where the crystal conducts best. That polarisation's ε₁ first rises through zero at 0.45 eV, but with an ε₂ of 68 that is too damped to count as a plasmon. The lowest zero that is sharp, or has little loss, is the plasmon at 15.58 eV.", "Up to 8 eV, the mean ε₂ of the transitions between bands has a local peak of 55 at 0.7 eV. For light polarised along c, the ε₂ of the transitions between bands is already over 1 at 0.3 eV, the lowest energy that is looked at, so no onset is given. A clear window, in which it stays under 1 just above the plasmon, is looked for only where the plasmon lies under 5 eV.", "At 633 nm, depending on the polarisation, it reflects 58% across c and 55% along c, a contrast of 3 points.", "The absorption of a small sphere of it in water has no strong, clear peak between 0.5 and 5 eV, but rises to 56 μm² per μm³ by 5 eV. The sphere's plasmon needs ε₁ near −3.5 and a small ε₂.", "From 0.67 eV to 1.71 eV, ε₁ is negative for one polarisation and positive for another, and that is the widest of several such stretches. But to count as hyperbolic it has to be larger in size than ε₂ in both, and no such range is 0.05 eV wide. Within that stretch it comes nearest at 1.24 eV, where ε is 12 + 32i across c and −17 + 35i along c."]}, "run_times": {"this_property": ["r²SCAN single point with independent-particle optics (14 atoms, 320 k-points, 80-point k-mesh for the optics, 137 bands, k·p interpolation between the k-points, spin-polarised): 39 s on 16 vCPUs (AMD EPYC)."]}}